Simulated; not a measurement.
{"formula": "Cs2ZnSe2", "space_group": "Ibam", "property": "refractive index and optical absorption", "method": {"name": "r²SCAN+rVV10 by independent particles, moved to HSE06's gap, without excitons, local fields, phonons or spin–orbit coupling", "program": "dft", "known_error": "In our tests on 54 crystals with direct gaps over 1.2 eV, it missed the refractive index measured below the gap by 3% on average, while Abbe numbers were about a quarter too high, and absorption near the edge was often only half the measured."}, "notes": ["The onsets share the error of HSE06's gap. In our tests on 150 semiconductors to which it gave 1 to 4 eV, HSE06 missed the measured gap by 0.3 eV on average, and was up to about 1 eV too narrow in ionic ones.", "The remaining notes are on the crystal's structure and ground state.", "The gap in r²SCAN+rVV10 is typically 20 to 30% too narrow, by our tests."], "structure": {"cell": {"a": 7.386, "b": 14.281, "c": 6.619}, "sites": [["Cs", "8j", 0.1689, 0.3527, 0], ["Zn", "4a", 0, 0, 0.25], ["Se", "8j", 0.1747, 0.0953, 0]], "relaxed_in": "r²SCAN+rVV10", "starting_structure": "a calculated one, made by putting other elements into a structure from the Materials Project or the Crystallography Open Database and relaxing it with the learned potential PET-OMat"}, "values": {"refractive_index_at_long_wavelengths": 2.09, "electronic_permittivity": 4.35, "refractive_index_at_589_nm": 2.18, "refractive_index_at_589_nm_by_polarisation": {"along a": 2.15, "along b": 2.15, "along c": 2.25}, "birefringence_at_long_wavelengths": 0.09, "birefringence_at_589_nm": 0.105, "abbe_number": 14, "onset_of_direct_absorption_at_1_per_μm_eV": 3.4, "onset_above_band_gap_eV": 0.16, "onset_of_direct_absorption_at_10_per_μm_eV": 4.04, "direct_absorption_at_589_nm_per_μm": 0, "efficiency_of_an_ideal_solar_cell_0.5_μm_thick_by_direct_absorption_percent": 1.6}, "ground_state": {"method": "r²SCAN+rVV10", "program": "dft", "energy_above_hull_meV_per_atom": 0, "magnetic_order": "none"}, "notes_on_the_results": {"notes": ["Every transition is moved up by 0.50 eV, which makes the least direct gap 3.36 eV, as in HSE06. The band gap in HSE06 is 3.25 eV, and without phonons nothing is absorbed between the two.", "The transition across r²SCAN+rVV10's least direct gap, at Γ, is allowed: its Kane energy 2|p|²/m is 4.57 eV, as a mean over polarisations (6.9 along a, 6.8 along b and 0.00 along c). That is summed over the 2 transitions within about 0.03 eV of the lowest. Another strong transition lies only 0.10 eV higher, and isn't counted.", "Some polarisation reaches 1 per μm at 3.37 eV, and at 3.48 eV all of them do, a spread of 0.11 eV. By axis, it is first reached at 3.37 eV along a, 3.40 eV along b and 3.48 eV along c.", "Up to 10 eV, the mean ε₂, smoothed by 0.1 eV, has a peak of 7.4 at 5.7 eV."]}, "run_times": {"this_property": ["HSE06 single point with band energies (10 atoms, 32 k-points, bands at 6 k-points): 21 s on 16 vCPUs (AMD EPYC).", "r²SCAN+rVV10 single point with independent-particle optics (10 atoms, 48 k-points, 122 bands, k·p interpolation between the k-points): 76 s on 4 vCPUs (Intel Xeon).", "r²SCAN+rVV10 single point with independent-particle optics (10 atoms, 48 k-points, 1 k-point for the optics, 25 empty bands): 54 s on 4 vCPUs (Intel Xeon).", "Together these used 14 vCPU-minutes."]}}